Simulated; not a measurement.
{"material": "amorphous Al₀.₉Ho₀.₁O₁.₅ on Si", "family": "amorphous insulators on silicon, germanium and other cubic channels", "design": {"channel": "Si", "host": "Al", "guest": "Ho", "share": 0.1, "nitrogen": 0}, "what": "one cell of amorphous Al₀.₉Ho₀.₁O₁.₅", "formula": "Al43Ho5O72", "method": "Quenched from the melt with the learned potential PET-MAD, which also gave the vibrations, and relaxed with its cell in r²SCAN (our DFT code). The gap with vibrations is from one snapshot, so its difference from the gap at rest is noisy. A gap is at Γ. It passes over one filled level for every 20 anions, and up to as many empty ones that are spread over fewer than ten atoms. Our DFT code is version 0.2.0, and VASP is version 6.6.1, in our patched build r10. PET-MAD gives forces in two ways, as the gradient of its energy and by a quicker direct prediction, which needn't agree with it. This cell was quenched with the gradient, and the glasses in the method's own check against measurements with the direct forces. The optical permittivity is from r²SCAN in VASP.", "check_against_measurements": {"summary": "This method failed its check, against internal photoemission from one group on 12 channels and photoemission from seven groups on silicon. Between channels, a change in the insulator's conduction edge over the channel's valence edge was 0.68 eV off (root mean square), where 0.5 was allowed and predicting no change gives 0.70. A change of insulator was 0.69 eV off for electrons, against 0.64, and 0.87 for holes, against 0.92. Without silica, both were about twice as far off as predicting no change. Against internal photoemission, the conduction edges of insulators other than silica lay 0.5 eV too low on silicon, on average, and 0.5 eV too high on germanium. Barriers for holes were 0.7 eV too high on average, and Al₂O₃'s and HfO₂'s on silicon 0.9 to 2.3 eV too high. Nine of the alloy channels weren't compared, SiGe among them. The channel's gap, which the barrier for electrons subtracts, is unchecked, as are the density, the permittivity and the bonds.", "properties": {}}, "known_limit": "Where our DFT code holds a lanthanide's 4f shell in the core, it uses pslibrary's PAW files with an added f projector. That projector was set by agreement with VASP, so a repeat in VASP isn't wholly independent.", "caveats": ["The learned potential treated Ho as Y. DFT has Ho with its 4f shell in the core, so the edges leave out any 4f levels.", "By our own rule, a cell is partly crystallised if its cations' strongest Bragg peak is over half a perfect crystal's. Glassy ones have 0.15 to 0.4 of it, and some lie between.", "The hybrid's gaps of these glasses can miss those of real films by about 2 eV either way. Silica's is 9.9 eV against a measured 8.9 (Afanas'ev and Stesmans, 2000)."], "quench_ps": 13.8, "partly_crystallised": false, "density_g_cm3": 3.718, "optical_permittivity_zz": 2.789, "gap_ev": {"r2scan": 4.445, "hse06": 5.505, "dielectric_dependent_pbe0": 7.327, "dielectric_dependent_pbe0_with_vibrations": 7.102}, "cations": {"Al": {"anions_around": 4.465, "median_bond_angstrom": 1.801}, "Ho": {"anions_around": 7.0, "median_bond_angstrom": 2.347}}, "largest_force_left_ev_angstrom": 0.027, "structure_from_learned_potential": {"lattice_angstrom": [[11.185, 0.0, 0.0], [0.0, 11.185, 0.0], [0.0, 0.0, 11.185]], "sites_fractional": [["O", 0.3079, 0.2244, 0.6391], ["Al", 0.4215, 0.864, 0.2123], ["O", 0.5028, 0.803, 0.8735], ["O", 0.0303, 0.0726, 0.2123], ["Al", 0.8772, 0.1187, 0.2031], ["O", 0.6978, 0.9201, 0.1423], ["Al", 0.0087, 0.0387, 0.6295], ["Ho", 0.4346, 0.6054, 0.9334], ["O", 0.8957, 0.3424, 0.9692], ["Al", 0.0158, 0.7697, 0.1694], ["O", 0.3881, 0.1809, 0.4229], ["O", 0.8567, 0.6812, 0.5994], ["O", 0.7171, 0.6633, 0.2317], ["Ho", 0.2551, 0.3406, 0.4418], ["O", 0.7846, 0.1439, 0.0728], ["O", 0.2324, 0.9127, 0.8984], ["O", 0.1898, 0.088, 0.0328], ["O", 0.3833, 0.8995, 0.0653], ["Al", 0.2546, 0.5885, 0.684], ["Al", 0.4338, 0.9383, 0.9208], ["O", 0.376, 0.6309, 0.5904], ["O", 0.7554, 0.3743, 0.795], ["O", 0.8453, 0.0421, 0.651], ["O", 0.47, 0.3991, 0.5344], ["O", 0.1452, 0.2083, 0.3371], ["Al", 0.3957, 0.1126, 0.2792], ["Al", 0.6527, 0.9835, 0.2956], ["O", 0.5933, 0.0231, 0.716], ["Al", 0.1795, 0.3853, 0.9769], ["Al", 0.1969, 0.7932, 0.8076], ["O", 0.1047, 0.1052, 0.7454], ["Al", 0.5568, 0.9531, 0.5825], ["O", 0.6184, 0.3501, 0.9764], ["Al", 0.5368, 0.1262, 0.8257], ["Al", 0.7742, 0.7683, 0.1191], ["O", 0.7085, 0.1477, 0.8545], ["O", 0.1793, 0.0415, 0.5199], ["Al", 0.211, 0.809, 0.2999], ["O", 0.0915, 0.9007, 0.3756], ["Al", 0.759, 0.2619, 0.9523], ["O", 0.5499, 0.8523, 0.2984], ["O", 0.6943, 0.7092, 0.9935], ["O", 0.5157, 0.2683, 0.7588], ["Al", 0.0539, 0.4469, 0.6051], ["O", 0.5126, 0.6119, 0.3791], ["Al", 0.0373, 0.5577, 0.3334], ["O", 0.8877, 0.8236, 0.2344], ["Al", 0.3242, 0.0992, 0.546], ["O", 0.5025, 0.5579, 0.1206], ["Al", 0.6949, 0.0228, 0.0214], ["Al", 0.8029, 0.53, 0.2639], ["O", 0.491, 0.4894, 0.7884], ["O", 0.6528, 0.0042, 0.4727], ["O", 0.9003, 0.4387, 0.5713], ["O", 0.0961, 0.6913, 0.2882], ["Al", 0.1511, 0.182, 0.1673], ["Al", 0.6046, 0.3853, 0.8204], ["O", 0.8954, 0.6065, 0.3905], ["O", 0.2737, 0.7964, 0.4468], ["O", 0.0965, 0.2918, 0.5647], ["O", 0.3196, 0.9713, 0.2723], ["O", 0.2775, 0.6569, 0.8264], ["Al", 0.666, 0.8024, 0.8762], ["Al", 0.6246, 0.7212, 0.3436], ["O", 0.1489, 0.8446, 0.1438], ["O", 0.3781, 0.0682, 0.8367], ["O", 0.9622, 0.0953, 0.477], ["Al", 0.7454, 0.0076, 0.7684], ["Ho", 0.5967, 0.2912, 0.393], ["O", 0.0981, 0.3142, 0.0984], ["Al", 0.222, 0.1033, 0.8721], ["Al", 0.0848, 0.0628, 0.3728], ["Al", 0.6939, 0.7363, 0.6027], ["O", 0.5512, 0.1011, 0.2681], ["O", 0.0202, 0.8783, 0.5993], ["O", 0.1009, 0.467, 0.438], ["O", 0.7201, 0.8229, 0.729], ["O", 0.7231, 0.7781, 0.4492], ["O", 0.3265, 0.4265, 0.0255], ["O", 0.2629, 0.4327, 0.673], ["Al", 0.1512, 0.2671, 0.7161], ["Al", 0.9017, 0.4191, 0.8249], ["O", 0.934, 0.7076, 0.0533], ["Al", 0.9693, 0.6771, 0.7078], ["Al", 0.6103, 0.4337, 0.1125], ["O", 0.2457, 0.8236, 0.6623], ["O", 0.7554, 0.2296, 0.4805], ["O", 0.8001, 0.0453, 0.321], ["Al", 0.3728, 0.3624, 0.1627], ["O", 0.5479, 0.0421, 0.9672], ["O", 0.9002, 0.2691, 0.2397], ["O", 0.0936, 0.5156, 0.9674], ["O", 0.4042, 0.9684, 0.5616], ["O", 0.2117, 0.2671, 0.8675], ["O", 0.3249, 0.4594, 0.2833], ["O", 0.0349, 0.3779, 0.7542], ["O", 0.0474, 0.7501, 0.829], ["Al", 0.7936, 0.0799, 0.4894], ["Al", 0.2279, 0.939, 0.0549], ["Al", 0.4039, 0.3528, 0.6814], ["Al", 0.3778, 0.7949, 0.5687], ["O", 0.6538, 0.5813, 0.5807], ["O", 0.7345, 0.452, 0.3889], ["O", 0.0973, 0.6007, 0.6431], ["O", 0.9057, 0.5778, 0.8198], ["O", 0.3174, 0.2152, 0.185], ["O", 0.9611, 0.4946, 0.2149], ["O", 0.5381, 0.7951, 0.582], ["Al", 0.4141, 0.5867, 0.2538], ["Al", 0.942, 0.3687, 0.1212], ["O", 0.7582, 0.9321, 0.9094], ["O", 0.7603, 0.4418, 0.1415], ["Al", 0.0011, 0.6328, 0.9347], ["Al", 0.1647, 0.8806, 0.5302], ["Al", 0.8001, 0.541, 0.5136], ["Al", 0.5041, 0.5559, 0.5321], ["Ho", 0.935, 0.2987, 0.4318], ["Ho", 0.915, 0.8003, 0.4268], ["O", 0.344, 0.7271, 0.2318], ["O", 0.5256, 0.3462, 0.2131]]}, "structure_after_r2scan": {"lattice_angstrom": [[10.932, 0.029, -0.015], [0.029, 11.411, 0.037], [-0.015, 0.037, 11.232]], "sites_fractional": [["O", 0.306, 0.2187, 0.6342], ["Al", 0.4231, 0.8615, 0.2082], ["O", 0.506, 0.8259, 0.861], ["O", 0.0297, 0.0728, 0.2109], ["Al", 0.8746, 0.1208, 0.2018], ["O", 0.6964, 0.9206, 0.1388], ["Al", 0.0103, 0.0391, 0.6248], ["Ho", 0.4657, 0.6452, 0.9409], ["O", 0.8978, 0.3408, 0.9726], ["Al", 0.012, 0.7685, 0.1704], ["O", 0.3907, 0.1765, 0.4232], ["O", 0.8614, 0.6732, 0.5984], ["O", 0.7122, 0.661, 0.2286], ["Ho", 0.2509, 0.3331, 0.4317], ["O", 0.7861, 0.1422, 0.0681], ["O", 0.2313, 0.9155, 0.8961], ["O", 0.1895, 0.0854, 0.0331], ["O", 0.3855, 0.8959, 0.0606], ["Al", 0.2629, 0.5806, 0.7006], ["Al", 0.431, 0.9501, 0.9173], ["O", 0.3753, 0.6269, 0.5948], ["O", 0.7571, 0.3742, 0.8], ["O", 0.8459, 0.049, 0.6494], ["O", 0.4672, 0.3964, 0.5303], ["O", 0.139, 0.2072, 0.3376], ["Al", 0.3973, 0.1064, 0.2814], ["Al", 0.6546, 0.9795, 0.2964], ["O", 0.5922, 0.0336, 0.7131], ["Al", 0.1784, 0.3794, 0.9784], ["Al", 0.2008, 0.7934, 0.8082], ["O", 0.1013, 0.106, 0.7425], ["Al", 0.5602, 0.948, 0.5878], ["O", 0.6187, 0.345, 0.9811], ["Al", 0.5343, 0.1377, 0.8255], ["Al", 0.7668, 0.769, 0.1201], ["O", 0.7073, 0.1572, 0.8499], ["O", 0.1777, 0.04, 0.5181], ["Al", 0.2109, 0.8097, 0.3001], ["O", 0.0907, 0.902, 0.3728], ["Al", 0.7596, 0.2634, 0.9501], ["O", 0.5523, 0.8496, 0.2971], ["O", 0.678, 0.7235, 0.9916], ["O", 0.511, 0.2858, 0.7677], ["Al", 0.0554, 0.4468, 0.6028], ["O", 0.5069, 0.6099, 0.3778], ["Al", 0.0416, 0.5571, 0.3354], ["O", 0.8814, 0.8191, 0.2369], ["Al", 0.3257, 0.095, 0.5449], ["O", 0.5023, 0.557, 0.1203], ["Al", 0.6935, 0.0241, 0.0215], ["Al", 0.8027, 0.5303, 0.263], ["O", 0.5281, 0.5295, 0.8174], ["O", 0.6578, 0.9927, 0.4741], ["O", 0.9, 0.4356, 0.5642], ["O", 0.094, 0.6929, 0.2908], ["Al", 0.1499, 0.1796, 0.1661], ["Al", 0.6052, 0.3996, 0.8311], ["O", 0.8943, 0.6044, 0.3882], ["O", 0.2738, 0.7951, 0.4472], ["O", 0.0992, 0.2954, 0.5629], ["O", 0.3206, 0.9675, 0.2688], ["O", 0.2891, 0.6639, 0.8322], ["Al", 0.6709, 0.8153, 0.8677], ["Al", 0.6214, 0.7173, 0.3435], ["O", 0.1462, 0.8435, 0.1423], ["O", 0.3744, 0.0769, 0.8336], ["O", 0.9614, 0.0992, 0.475], ["Al", 0.7469, 0.0286, 0.7682], ["Ho", 0.5943, 0.2926, 0.3902], ["O", 0.0955, 0.3103, 0.1009], ["Al", 0.2158, 0.1048, 0.8724], ["Al", 0.0814, 0.0613, 0.3705], ["Al", 0.6941, 0.7291, 0.6036], ["O", 0.5545, 0.0975, 0.268], ["O", 0.016, 0.882, 0.593], ["O", 0.1105, 0.4729, 0.4424], ["O", 0.7263, 0.8177, 0.7238], ["O", 0.7229, 0.7674, 0.4493], ["O", 0.326, 0.4071, 0.0283], ["O", 0.2733, 0.4286, 0.6914], ["Al", 0.146, 0.2656, 0.7166], ["Al", 0.9043, 0.4203, 0.8317], ["O", 0.9299, 0.7058, 0.0541], ["Al", 0.9703, 0.6686, 0.7122], ["Al", 0.6085, 0.4323, 0.1106], ["O", 0.2445, 0.8257, 0.6623], ["O", 0.7512, 0.2252, 0.477], ["O", 0.8015, 0.044, 0.3188], ["Al", 0.3714, 0.3544, 0.1641], ["O", 0.5455, 0.0522, 0.9665], ["O", 0.8921, 0.2677, 0.241], ["O", 0.0916, 0.5097, 0.9663], ["O", 0.405, 0.9657, 0.5614], ["O", 0.2014, 0.2625, 0.8686], ["O", 0.323, 0.4548, 0.2812], ["O", 0.0318, 0.3774, 0.7506], ["O", 0.049, 0.7446, 0.8306], ["Al", 0.793, 0.0782, 0.4861], ["Al", 0.2251, 0.9375, 0.053], ["Al", 0.4003, 0.3382, 0.6686], ["Al", 0.3766, 0.7885, 0.5715], ["O", 0.6518, 0.5777, 0.5767], ["O", 0.7322, 0.4497, 0.3854], ["O", 0.1025, 0.5928, 0.6532], ["O", 0.9029, 0.5762, 0.8249], ["O", 0.3169, 0.2098, 0.1917], ["O", 0.9659, 0.4886, 0.2207], ["O", 0.5381, 0.7929, 0.5854], ["Al", 0.4094, 0.5832, 0.2498], ["Al", 0.9375, 0.3683, 0.1253], ["O", 0.7589, 0.943, 0.9024], ["O", 0.7629, 0.4471, 0.1381], ["Al", 0.0017, 0.6302, 0.938], ["Al", 0.165, 0.882, 0.5287], ["Al", 0.7991, 0.5386, 0.5097], ["Al", 0.5, 0.5517, 0.5283], ["Ho", 0.9304, 0.2969, 0.4317], ["Ho", 0.9161, 0.7933, 0.4276], ["O", 0.3442, 0.7267, 0.2294], ["O", 0.528, 0.3444, 0.2133]]}, "run_times": ["r²SCAN and HSE06 on the channel's crystal in our DFT code (8 atoms): 26 s on 16 vCPUs (Intel Xeon).", "melt and quench of the insulator on the channel with PET-MAD, 10 runs (234 atoms): 1,118 to 1,549 s each on 16 vCPUs (AMD EPYC).", "r²SCAN relaxation of the stack in our DFT code, 10 runs (234 atoms): 147 to 346 s each on 16 vCPUs (Intel Xeon).", "melt, quench and vibrations of the glass with PET-MAD, on its energy's gradient, 6 runs (120 atoms): 3,634 to 5,535 s each on 4 vCPUs (AMD EPYC).", "r²SCAN relaxation of the glass in our DFT code, 6 runs (120 atoms): 123 to 240 s each on 16 vCPUs (AMD EPYC).", "levels of the glass in our DFT code, once with HSE06 and twice with dielectric-dependent PBE0, 6 runs (120 atoms): 169 to 251 s each on 16 vCPUs (AMD EPYC, Intel Xeon)."]}